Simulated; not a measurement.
{"formula": "NaReO2F4", "space_group": "P-42_1m", "property": "refractive index and optical absorption", "method": {"name": "r²SCAN+rVV10 by independent particles, moved to HSE06's gap, without excitons, local fields, phonons or spin–orbit coupling", "program": "dft", "known_error": "In our tests on 54 crystals with direct gaps over 1.2 eV, it missed the refractive index measured below the gap by 3% on average, while Abbe numbers were about a quarter too high, and absorption near the edge was often only half the measured."}, "notes": ["Local fields would lower the index and the absorption most for light polarised perpendicular to its layers. In our tests on four layered semiconductors, that index less the one within the layers was 0.2 to 0.6 too high, so a large birefringence may be half the real one, and a small one many times too small or of the wrong sign. If p, d or f levels of Re form a band edge, spin–orbit coupling mixes them, which can brighten a weak or forbidden transition, though not one that parity forbids.", "The onsets share the error of HSE06's gap. In our tests on 35 oxides of early transition metals to which it gave over 4 eV, HSE06's gap was always wider than the measured one, mostly an edge of absorption, by 1.0 eV on average.", "The remaining notes are on the crystal's structure and ground state.", "The gap of a halide in r²SCAN+rVV10 is typically 25 to 35% too narrow, by our tests.", "With spin–orbit coupling a gap in r²SCAN+rVV10 is usually too narrow, so it needn't be nearer the real one than the gap without."], "caution": "Some of these results are doubtful; see the notes after them.", "structure": {"cell": {"a": 4.929, "c": 9.079}, "sites": [["Na", "2c", 0, 0.5, 0.0908], ["Re", "2c", 0, 0.5, 0.706], ["O", "4e", 0.1894, 0.6894, 0.5911], ["F", "4e", 0.178, 0.678, 0.8816], ["F", "4e", 0.2354, 0.7354, 0.2587]], "relaxed_in": "r²SCAN+rVV10", "starting_structure": "a calculated one, made by putting other elements into a structure from the Materials Project or the Crystallography Open Database and relaxing it with the learned potential PET-OMat"}, "values": {"refractive_index_at_long_wavelengths": 1.72, "electronic_permittivity": 2.94, "refractive_index_at_589_nm": 1.75, "refractive_index_at_589_nm_by_polarisation": {"across c": 1.76, "along c": 1.73}, "birefringence_at_long_wavelengths": 0.021, "birefringence_at_589_nm": 0.025, "abbe_number": 31, "onset_of_direct_absorption_at_1_per_μm_eV": 5.05, "onset_above_band_gap_eV": 0.0, "onset_of_direct_absorption_at_10_per_μm_eV": 5.94, "direct_absorption_at_589_nm_per_μm": 0, "efficiency_of_an_ideal_solar_cell_0.5_μm_thick_by_direct_absorption_percent": 0.0}, "ground_state": {"method": "r²SCAN+rVV10", "program": "dft", "energy_above_hull_meV_per_atom": 0, "magnetic_order": "none"}, "notes_on_the_results": {"notes": ["Every transition is moved up by 1.26 eV, which makes the least direct gap 5.05 eV, as in HSE06. That is also its band gap.", "The transition across r²SCAN+rVV10's least direct gap, at A, is weak: its Kane energy 2|p|²/m is 0.03 eV, as a mean over polarisations (0.00 across c and 0.10 along c). Several states lie at each end, and the Kane energy is summed over those at one end. The first transition at that point whose mean Kane energy is 1 eV or more lies 1.10 eV higher.", "Up to 12 eV, the mean ε₂, smoothed by 0.1 eV, has 5 peaks, of which the lowest in energy and the most prominent are 8.1 at 6.3 eV, 3.3 at 7.5 eV, 0.76 at 9.4 eV and 3.0 at 10.1 eV.", "Spin–orbit coupling, which is left out, narrows the least direct gap by 0.12 eV, and may move the onsets by as much."]}, "run_times": {"this_property": ["HSE06 single point (16 atoms, 32 k-points): 15 s on 16 vCPUs (AMD EPYC).", "r²SCAN+rVV10 single point with independent-particle optics (16 atoms, 72 k-points, 122 bands, k·p interpolation between the k-points): 28 s on 4 vCPUs (AMD EPYC).", "r²SCAN+rVV10 single point with independent-particle optics (16 atoms, 72 k-points, 1 k-point for the optics, 38 empty bands): 22 s on 4 vCPUs (Intel Xeon).", "Together these used 7.3 vCPU-minutes."]}}